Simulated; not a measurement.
{"formula": "Na10SrSn12", "space_group": "I-43m", "property": "orbital make-up of the electronic states", "method": {"name": "r²SCAN, with Löwdin's projections of the states", "program": "our DFT code", "known_error": "In our tests on 61 crystals, our DFT code and VASP agreed within 0.05 eV on a centre and 1 point on a share nine times in ten, but another choice of orbitals often changes a share by 10 to 60% of itself, and typically moves a centre by 0.1 eV, or by 0.3 for an early metal's d and 0.7 for a metal's p."}, "notes": ["Our DFT code projects the states on free atoms' orbitals, made orthogonal by Löwdin's method, and our own script averages over energy, so counts and shares are approximate.", "A shell's centre is the mean energy of the middle 80% of its filled states, over all its element's atoms, and its marks are the means around their 10% and 90% points. Its count includes its share of the bonds, so a formally empty shell has one too.", "Energies are from the valence-band top, and states are counted down to −17 eV. A shell may have gaps between its marks, so its centre is a mean and needn't be a level. Weight in a distant band can pull a mark far out, and the centre too.", "The shares of the highest filled and the lowest empty state are means over any states that are degenerate with them. Those within 0.3 eV can differ, since a flatter band nearby can outweigh that state.", "The rest of the states lies in shells that aren't named, such as most elements' outer s, or in no orbital, as between the atoms. Most metals' empty p shells aren't projected on, so their neighbours' counts and shares take in part of that weight.", "The empty d shell of Sr is projected on for the shares, and not for the counts.", "The d shell of Sr is wide enough to take in part of the neighbours' states, so its weight in the filled states can be too high.", "These states are calculated without spin–orbit coupling, which would split Sn 5p."], "values": {"filled_shells": {"Sn 5s": {"electrons_per_atom": 1.6, "centre_eV": -6.43, "lower_mark_eV": -8.7, "upper_mark_eV": -2.9}, "Sn 5p": {"electrons_per_atom": 3.0, "centre_eV": -1.48, "lower_mark_eV": -5.4, "upper_mark_eV": -0.2}}, "shares_within_0.3_eV_of_the_valence_band_top_percent": {"Sn 5p": 87, "Sn 5s": 6, "Sr 4d": 4, "the rest": 3}, "shares_within_0.3_eV_of_the_conduction_band_bottom_percent": {"Sn 5p": 57, "Sn 5s": 16, "Sr 4d": 6, "the rest": 21}, "shares_of_the_highest_filled_state_percent": {"Sn 5p": 89, "Sn 5s": 5, "Sr 4d": 4, "the rest": 2}, "shares_of_the_lowest_empty_state_percent": {"Sn 5p": 56, "Sn 5s": 18, "Sr 4d": 4, "the rest": 22}}, "structure": {"cell": {"a": 11.261}, "sites": [["Na", "8c", 0.1941, 0.1941, 0.1941], ["Na", "12d", 0.25, 0.5, 0], ["Sr", "2a", 0, 0, 0], ["Sn", "24g", 0.0917, 0.0917, 0.7202]], "relaxed_in": "r²SCAN", "starting_structure": "a measured one from the Crystallography Open Database"}, "ground_state": {"method": "r²SCAN", "program": "our DFT code", "energy_above_hull_meV_per_atom": 0, "magnetic_order": "none"}, "notes_on_the_results": {"notes": ["The remaining notes are on the crystal's structure and ground state.", "At its size, the gap in r²SCAN is typically 20 to 40% too narrow, by our tests, and can be under half the real one."]}, "run_times": {"this_property": ["Our DFT code, r²SCAN single point with density of states, 2 runs (23 atoms, 4×4×4 k-mesh, 7×7×7 k-mesh for the density of states): 57 to 59 s each on 16 vCPUs (AMD EPYC).", "Of these, the runs added for the analysis of the shells (methods run: r²SCAN) used 15 vCPU-minutes.", "Of these, the runs added for the analysis of the band edges (methods run: r²SCAN) used 16 vCPU-minutes.", "A calculation may also rest on runs that weren't added for it."]}}